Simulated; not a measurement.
{"material": "CuPd(110) on In₂O₃(110) (bixbyite structure)", "family": "metal films on oxides and halides", "design": {"metal": "CuPd(110)", "substrate": "In2O3(110)"}, "interface": "CuPd(110) on In₂O₃(110) (bixbyite structure)", "metal_structure": "caesium chloride", "model": "A clean film on a clean face, at 0 K. It is strained to a common cell with at least six of its atoms to a layer, and never to a smaller one or a multiple of that, even where the two lattices match, so it usually meets the face at many different sites. The work of adhesion is the work to part them, or twice the metal's surface energy if that is less. The contact angle follows from it by the Young–Dupré equation.", "method": "r²SCAN+rVV10 with PAW at 450 eV, in the DFT code. The learned potential PET-MAD searched for the face's reconstruction and the film's placing, and DFT relaxed the lowest that it found, with the ceramic's lower half held and the film's outer layers rigid. There is no dipole correction. Each material's crystal and surface energy, and an insulator's band edges, were calculated once beforehand, and aren't among this design's timed runs.", "check_against_measurements": {"summary": "The work of adhesion was compared with published wetting, mostly read at second hand (Harding 1970, Ogino 1973, Li 1992, Gladkikh 2015, and others). Nearly all is of liquid drops, whose works were divided by 0.78, the median ratio of the liquids' measured tensions to the calculated surface energies. On 46 pairs, changes were 0.73 J/m² off, against 0.84 for predicting none, but changes of substrate alone were no better than predicting none, and Fe, Co and Ni on silica came out about 1 J/m² too low. So the least change is supported only for a change of metal. A single contact angle, fitted to all pairs, does better, at 0.60. Pairs that reacted in the laboratory were left out, though some are allowed here, such as Ti on MgO. The angle was not scored, and the height and the barrier are unchecked. Three pairs that were found later, on Y₂O₃ and BaTiO₃, were missed by 0.4 to 0.6 J/m², and leave those figures nearly as they are. Only 16 of the listed crystals were compared, so the rest are unchecked, as are films of Sb, Bi and compounds.", "properties": {"work of adhesion": {"bar": "missed, with an error in a change of 0.73 J/m² where at most 0.45 was allowed, and 73% of signs right where 80% were needed", "least_change_taken_as_resolved": "0.8 J/m²"}}, "failed": {"a work of adhesion's change between two substrates": "an error in a change of 0.68 J/m², against a bar of 0.45 and 0.60 for predicting no change"}}, "warnings": ["A barrier below about 1 eV may be no barrier at all, since r²SCAN's Fermi level stops near its own conduction edge, which lies up to 0.8 eV below HSE06's.", "The film is perfectly ordered, and none of its elements is let gather at a face. Its contact angle is only formal."], "work_of_adhesion_J_per_m2": 1.66, "work_to_part_J_per_m2": 1.66, "work_to_part_before_sides_relax_J_per_m2": 2.21, "work_to_part_by_PET_MAD_J_per_m2": 1.25, "contact_angle_degrees": 99, "metal_surface_energy_J_per_m2": 1.95, "ceramic_surface_energy_mean_of_both_faces_J_per_m2": 1.53, "first_layer_above_highest_ceramic_atom_angstrom": 1.94, "first_layer_to_nearest_ceramic_atom": {"Cu–O": {"least_angstrom": 1.94, "mean_angstrom": 2.41}, "Cu–In": {"least_angstrom": 2.51, "mean_angstrom": 2.86}, "Pd–O": {"least_angstrom": 2.71, "mean_angstrom": 2.84}, "Pd–In": {"least_angstrom": 2.72, "mean_angstrom": 2.89}}, "in_the_top_angstrom_of_a_cell_of_the_bare_face": "6 O and 4 In", "area_angstrom2": 72.5, "film_principal_strains": [-0.0142, -0.0142], "angle_as_laid_between_film_shortest_in_plane_bond_and_face_shortest_repeat_degrees": 15.8, "k_mesh": [3, 3, 1], "electron_barrier_with_HSE06_edges_eV": 0.19, "ceramic_HSE06_gap_on_its_mesh_eV": 2.65, "barrier_range_over_the_middle_atoms_eV": 0.27, "barrier_definition": "The bulk's HSE06 conduction edge, lined up on the electrostatic potential at the slab's middle atoms, less the slab's r²SCAN+rVV10 Fermi level. The range is the span of those atoms' line-ups. That span is between single sites of a thin, relaxed slab, and isn't the mean's error. In 173 test designs the innermost atoms alone moved the mean by at most about 0.25 eV.", "bulk_HSE06_and_r2SCAN_edges_seconds_on_16_CPUs": 905, "crystals": ["CuPd is indexed in Pm-3m, with a = 2.966 Å, as DFT relaxed it. It started from the Crystallography Open Database's entry 9008813, which PET-MAD relaxed first."], "structure_relaxed_by_PET_MAD": {"cell_angstrom": [[-2.924, 8.27, 0.0], [-8.772, 0.0, 0.0], [0.0, 0.0, 32.533]], "elements": ["O", "O", "In", "O", "In", "In", "O", "In", "O", "O", "In", "O", "O", "O", "In", "In", "O", "O", "O", "In", "O", "O", "In", "O", "In", "In", "O", "In", "O", "O", "In", "O", "O", "O", "In", "In", "O", "O", "O", "In", "O", "O", "In", "O", "In", "In", "O", "In", "O", "O", "In", "O", "O", "O", "In", "In", "O", "O", "O", "In", "O", "O", "In", "O", "In", "In", "O", "In", "O", "O", "In", "O", "O", "O", "In", "In", "O", "O", "O", "In", "Pd", "Pd", "Pd", "Pd", "Pd", "Pd", "Cu", "Cu", "Cu", "Cu", "Cu", "Cu", "Pd", "Pd", "Pd", "Pd", "Pd", "Pd", "Cu", "Cu", "Cu", "Cu", "Cu", "Cu", "Pd", "Pd", "Pd", "Pd", "Pd", "Pd", "Cu", "Cu", "Cu", "Cu", "Cu", "Cu", "Pd", "Pd", "Pd", "Pd", "Pd", "Pd", "Cu", "Cu", "Cu", "Cu", "Cu", "Cu"], "positions_angstrom": [[-2.297, 0.1, 5.5], [-5.029, 2.054, 5.558], [-7.102, 1.827, 5.794], [-2.67, 5.756, 5.714], [-7.319, 8.248, 5.914], [-10.227, 4.133, 5.922], [-9.108, 2.392, 5.707], [-4.64, 6.4, 6.093], [-6.766, 6.178, 6.046], [-9.488, 8.102, 6.023], [-1.639, 1.166, 7.237], [-9.19, 5.175, 7.426], [-6.83, 2.932, 7.524], [-2.48, 3.176, 7.482], [-4.596, 2.817, 7.577], [-10.438, 6.943, 7.495], [-4.889, 4.915, 7.729], [-3.763, 0.78, 7.808], [-3.724, 7.526, 7.733], [-7.096, 5.075, 7.827], [-9.633, 8.266, 9.02], [-0.692, 1.842, 9.082], [-10.03, 3.982, 9.168], [-6.516, 6.555, 9.336], [-7.315, 2.078, 9.428], [-4.37, 6.202, 9.388], [-2.23, 5.849, 9.417], [-4.593, 0.147, 9.639], [-5.168, 2.296, 9.661], [-7.938, 4.162, 9.713], [-10.425, 7.364, 10.9], [-4.986, 4.893, 11.02], [-2.061, 3.374, 11.035], [-3.862, 7.481, 11.066], [-1.264, 1.314, 11.177], [-7.112, 5.449, 11.177], [-3.351, 0.905, 11.279], [-7.818, 1.244, 11.336], [-8.344, 7.261, 11.34], [-4.188, 2.961, 11.419], [-8.087, 4.249, 12.665], [-10.738, 6.236, 12.717], [-4.188, 6.072, 12.721], [-5.415, 1.915, 12.934], [-1.465, 4.133, 12.992], [-4.383, 0.002, 12.966], [-6.275, 6.363, 13.04], [-7.508, 2.202, 13.21], [-0.954, 2.031, 13.254], [-3.614, 4.03, 13.318], [-7.521, 5.311, 14.507], [-3.354, 1.01, 14.638], [-3.873, 7.04, 14.627], [-8.348, 7.373, 14.673], [-10.427, 6.945, 14.752], [-4.582, 2.834, 14.768], [-7.838, 0.796, 14.894], [-9.635, 4.868, 14.984], [-6.705, 3.384, 14.943], [-1.273, 0.907, 15.024], [-3.773, 4.146, 16.293], [-6.492, 6.0, 16.244], [-7.123, 8.142, 16.332], [-9.511, 2.395, 16.603], [-4.36, 6.227, 16.563], [-7.332, 2.078, 16.545], [-5.18, 1.729, 16.628], [-1.666, 4.274, 16.917], [-10.984, 6.427, 16.846], [-2.08, -0.002, 16.951], [-4.668, 3.256, 18.076], [-7.884, 0.823, 18.23], [-7.884, 7.498, 18.224], [-6.78, 3.378, 18.201], [-7.085, 5.496, 18.236], [-1.288, 1.268, 18.402], [-9.19, 5.032, 18.55], [-4.897, 5.495, 18.557], [-2.666, 3.04, 18.652], [-9.964, 7.153, 18.514], [-8.937, 12.32, 20.75], [-7.013, 6.868, 20.702], [-10.889, 5.618, 20.714], [-7.95, 9.699, 20.714], [-11.809, 8.283, 20.709], [-12.676, 10.883, 20.78], [-4.573, 6.217, 20.334], [-5.526, 8.9, 20.682], [-9.372, 7.647, 20.93], [-6.297, 11.674, 20.534], [-10.308, 10.359, 19.732], [-8.537, 4.763, 20.494], [-4.001, 4.843, 22.665], [-4.993, 7.495, 22.726], [-8.871, 6.123, 22.826], [-5.997, 10.336, 22.788], [-9.894, 9.068, 22.832], [-10.863, 11.684, 22.701], [-6.452, 5.471, 22.811], [-7.456, 8.261, 22.812], [-11.286, 6.928, 22.838], [-8.389, 11.066, 22.853], [-12.351, 9.593, 22.878], [-13.295, 12.386, 22.788], [-8.939, 12.386, 24.936], [-6.989, 6.873, 24.936], [-10.888, 5.494, 24.936], [-7.964, 9.63, 24.936], [-11.862, 8.251, 24.936], [-12.837, 11.008, 24.936], [-4.553, 6.184, 24.936], [-5.528, 8.94, 24.936], [-9.426, 7.562, 24.936], [-6.502, 11.697, 24.936], [-10.401, 10.319, 24.936], [-8.451, 4.805, 24.936], [-4.066, 4.805, 27.033], [-5.04, 7.562, 27.033], [-8.939, 6.184, 27.033], [-6.015, 10.319, 27.033], [-9.913, 8.94, 27.033], [-10.888, 11.697, 27.033], [-6.502, 5.494, 27.034], [-7.477, 8.251, 27.034], [-11.375, 6.873, 27.034], [-8.451, 11.008, 27.034], [-12.35, 9.63, 27.034], [-13.324, 12.386, 27.034]]}, "structure_relaxed_by_DFT": {"cell_angstrom": [[-2.924, 8.27, 0.0], [-8.772, 0.0, 0.0], [0.0, 0.0, 32.533]], "elements": ["O", "O", "In", "O", "In", "In", "O", "In", "O", "O", "In", "O", "O", "O", "In", "In", "O", "O", "O", "In", "O", "O", "In", "O", "In", "In", "O", "In", "O", "O", "In", "O", "O", "O", "In", "In", "O", "O", "O", "In", "O", "O", "In", "O", "In", "In", "O", "In", "O", "O", "In", "O", "O", "O", "In", "In", "O", "O", "O", "In", "O", "O", "In", "O", "In", "In", "O", "In", "O", "O", "In", "O", "O", "O", "In", "In", "O", "O", "O", "In", "Pd", "Pd", "Pd", "Pd", "Pd", "Pd", "Cu", "Cu", "Cu", "Cu", "Cu", "Cu", "Pd", "Pd", "Pd", "Pd", "Pd", "Pd", "Cu", "Cu", "Cu", "Cu", "Cu", "Cu", "Pd", "Pd", "Pd", "Pd", "Pd", "Pd", "Cu", "Cu", "Cu", "Cu", "Cu", "Cu", "Pd", "Pd", "Pd", "Pd", "Pd", "Pd", "Cu", "Cu", "Cu", "Cu", "Cu", "Cu"], "positions_angstrom": [[-2.297, 0.1, 5.5], [-5.029, 2.054, 5.558], [-7.102, 1.827, 5.794], [-2.67, 5.756, 5.714], [-7.319, 8.248, 5.914], [-10.227, 4.133, 5.922], [-9.108, 2.392, 5.707], [-4.64, 6.4, 6.093], [-6.766, 6.178, 6.046], [-9.488, 8.102, 6.023], [-1.639, 1.166, 7.237], [-9.19, 5.175, 7.426], [-6.83, 2.932, 7.524], [-2.48, 3.176, 7.482], [-4.596, 2.817, 7.577], [-10.438, 6.943, 7.495], [-4.889, 4.915, 7.729], [-3.763, 0.78, 7.808], [-3.724, 7.526, 7.733], [-7.096, 5.075, 7.827], [-9.633, 8.266, 9.02], [-0.692, 1.842, 9.082], [-10.03, 3.982, 9.168], [-6.516, 6.555, 9.336], [-7.315, 2.078, 9.428], [-4.37, 6.202, 9.388], [-2.23, 5.849, 9.417], [-4.593, 0.147, 9.639], [-5.168, 2.296, 9.661], [-7.938, 4.162, 9.713], [-10.425, 7.364, 10.9], [-4.986, 4.893, 11.02], [-2.061, 3.374, 11.035], [-3.862, 7.481, 11.066], [-1.264, 1.314, 11.177], [-7.112, 5.449, 11.177], [-3.351, 0.905, 11.279], [-7.818, 1.244, 11.336], [-8.344, 7.261, 11.34], [-4.188, 2.961, 11.419], [-8.092, 4.254, 12.654], [-10.74, 6.238, 12.706], [-4.187, 6.072, 12.728], [-5.418, 1.921, 12.922], [-1.467, 4.134, 13.002], [-4.384, 0.006, 12.971], [-6.275, 6.362, 13.026], [-7.508, 2.207, 13.215], [-0.953, 2.03, 13.242], [-3.616, 4.028, 13.309], [-7.525, 5.317, 14.508], [-3.351, 1.015, 14.618], [-3.872, 7.042, 14.614], [-8.352, 7.372, 14.654], [-10.43, 6.951, 14.758], [-4.582, 2.841, 14.773], [-7.833, 0.799, 14.883], [-9.64, 4.876, 14.976], [-6.711, 3.39, 14.92], [-1.271, 0.911, 15.024], [-3.781, 4.152, 16.285], [-6.49, 6.006, 16.232], [-7.123, 8.154, 16.318], [-9.516, 2.4, 16.568], [-4.359, 6.229, 16.564], [-7.333, 2.095, 16.541], [-5.176, 1.747, 16.6], [-1.672, 4.276, 16.924], [-10.99, 6.441, 16.833], [-2.076, 0.002, 16.927], [-4.665, 3.249, 18.09], [-7.885, 0.845, 18.201], [-7.914, 7.513, 18.158], [-6.783, 3.398, 18.173], [-7.083, 5.518, 18.237], [-1.29, 1.271, 18.388], [-9.179, 5.039, 18.507], [-4.885, 5.497, 18.549], [-2.64, 3.063, 18.614], [-9.978, 7.164, 18.518], [-8.921, 12.32, 20.692], [-7.005, 6.871, 20.669], [-10.889, 5.589, 20.674], [-7.947, 9.674, 20.628], [-11.798, 8.277, 20.657], [-12.694, 10.898, 20.724], [-4.571, 6.22, 20.327], [-5.52, 8.898, 20.657], [-9.367, 7.626, 20.912], [-6.315, 11.659, 20.529], [-10.317, 10.359, 19.743], [-8.52, 4.769, 20.48], [-4.015, 4.826, 22.638], [-5.008, 7.489, 22.685], [-8.883, 6.103, 22.779], [-6.014, 10.314, 22.746], [-9.911, 9.049, 22.782], [-10.867, 11.672, 22.646], [-6.468, 5.453, 22.753], [-7.477, 8.249, 22.758], [-11.303, 6.906, 22.774], [-8.402, 11.04, 22.782], [-12.372, 9.586, 22.804], [-13.306, 12.363, 22.74], [-8.922, 12.38, 24.868], [-6.972, 6.866, 24.868], [-10.871, 5.488, 24.868], [-7.947, 9.623, 24.868], [-11.846, 8.245, 24.868], [-12.82, 11.001, 24.868], [-4.536, 6.177, 24.868], [-5.51, 8.934, 24.868], [-9.409, 7.556, 24.868], [-6.485, 11.69, 24.868], [-10.384, 10.312, 24.868], [-8.434, 4.799, 24.868], [-4.049, 4.799, 26.965], [-5.023, 7.556, 26.965], [-8.922, 6.177, 26.965], [-5.998, 10.312, 26.965], [-9.896, 8.934, 26.965], [-10.871, 11.69, 26.965], [-6.485, 5.488, 26.965], [-7.46, 8.245, 26.965], [-11.358, 6.866, 26.965], [-8.434, 11.001, 26.965], [-12.333, 9.623, 26.965], [-13.307, 12.38, 26.965]]}, "run_times": ["search of a film's placings with PET-MAD (128 atoms): 101 s on 16 vCPUs (AMD EPYC).", "r²SCAN+rVV10 relaxation of a slab, 5 runs (48 to 128 atoms): 47 to 391 s each on 16 vCPUs (AMD EPYC, Intel Xeon).", "r²SCAN+rVV10 levels of a slab (128 atoms): 121 s on 16 vCPUs (AMD EPYC)."]}